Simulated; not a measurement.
{"property": "migration barrier of a dopant or an impurity", "host": "GaN", "host_structure": "wurtzite", "guest": "Br", "defect": "interstitial Br", "charge": 1, "unpaired_electrons": 0, "choice_of_charge": "A rough first look in r²SCAN tried the charges +1 and −1. This one was taken as the lowest of those over part of the gap. It needn't be the stable one at a given Fermi level.", "definition": "The highest point of the lowest path that was found on which the guest can travel without end in at least one direction, counted from the defect's lowest form (a form is a relaxed local minimum), at a fixed charge and spin. As for diffusion in equilibrium, the path needn't pass through that form, though a guest that starts there has to get out of it first. The guest may take a host atom's site while that atom stays beside it (within 3.3 Å for the lowest form, unless the path has a lower one, and about 4.7 Å on the way, or 0.3 Å more in the larger cell). It leaves out the energy to form the defect, and any trapping at others.", "method": "Plane-wave PAW DFT in our DFT code, on the host's r²SCAN lattice, with the supercell fixed and all atoms free. Forms were relaxed from many starts and joined by climbing-image elastic bands, in r²SCAN at 420 eV, in 96 sites with one mean-value k-point. The search then went on from its low forms and hops in 300 sites with one mean-value k-point. In all it took 147 relaxations and 120 bands in r²SCAN. r²SCAN's barrier is from single points on the deciding structures, at 520 eV with 2×2×2 k-points. HSE06's adds to each of those the change from r²SCAN to HSE06 in the 96-site cell, where both relaxed the forms and the bands. HSE06 had no search of its own. The barrier has no spin polarisation. Single points at 420 eV, with the searches' k-points, then tested the lowest form and the highest saddle against r²SCAN's triplet and, if that lay under 2.5 eV above, against a start with opposite spins. Warnings about magnetism can come from those. A charged cell has a uniform background, and no correction, which would nearly cancel in a barrier. There is no zero-point, thermal, spin–orbit or added dispersion term.", "known_errors": "Against measured barriers of interstitials, r²SCAN missed 13 in covalent semiconductors, mostly silicon, by 0.11 eV on average (at worst 0.75 too low); 5 of H, Li and He in TiO₂, SnO₂ and In₂O₃ by 0.42 eV on average (at worst 1.15 too low); and 10 loosely measured ones, most in nitrides, by 0.43 eV on average (at worst 1.15 too low). HSE06 did about as well. None was of a halogen or in HfO₂, ZrO₂ or Al₂O₃, and a measured barrier can include trapping or be along a harder direction. The search can miss a lower form or path. A second one, with other random starts and twice the effort, moved 3 of 97 barriers by over 0.1 eV. VASP, on the same structures, came within 0.02 eV of 18 r²SCAN barriers of closed-shell defects in hosts with a gap, on average, and 0.11 at worst.", "doubts": ["Some of these results are doubtful; see the notes after them."], "migration_barrier_eV": {"r2SCAN": 1.14, "HSE06": 1.28}, "r2SCAN_barrier_is_for_travel": "within the (0 0 1) plane", "directions": {"about": "These are r²SCAN's as relaxed, and those by extent count from form A. Directions and planes are in the conventional cell, and stand for their equivalents, which together may span more dimensions than one path does. All but the lowest had a lighter search, and so are upper bounds.", "r2SCAN_barriers_by_extent_of_travel_eV": {"within the (0 0 1) plane": 1.12, "in all three dimensions": 1.23}, "if_it_never_rests_on_a_host_site": {"r2SCAN_barrier_eV": 0.92, "from_a_form_whose_r2SCAN_energy_is_eV": 0.21, "which_is": "Br 0.8 Å from a site of N, with a displaced N atom 1.8 Å from it. Nearest to the guest are 1 N at 1.81 Å."}}, "path": {"about": "Structures and energies here are r²SCAN's as relaxed, before the final single points, and energies count from form A. A letter stands for all of a form's copies by symmetry, and a hop may be taken either way. Up to five of the lowest forms are listed, with those on the path. Other atoms than those named may lie well off their sites.", "forms": {"A": {"r2SCAN_energy_eV": 0.0, "is": "Br on a site of N, with a displaced N atom 3.3 Å from it. Nearest to the guest are 4 Ga at 2.44 to 2.47 Å and 1 N at 2.95 Å."}, "B": {"r2SCAN_energy_eV": 0.09, "is": "Br on a site of N, with a displaced N atom 3.2 Å from it. Nearest to the guest are 4 Ga at 2.42 to 2.47 Å and 1 N at 2.88 Å."}, "C": {"r2SCAN_energy_eV": 0.09, "is": "Br on a site of N, with a displaced N atom 2.9 Å from it. Nearest to the guest are 4 Ga at 2.42 to 2.46 Å and 1 N at 2.92 Å."}, "D": {"r2SCAN_energy_eV": 0.12, "is": "Br on a site of N, with a displaced N atom 2.8 Å from it. Nearest to the guest are 4 Ga at 2.34 to 2.53 Å and 1 N at 2.75 Å."}, "E": {"r2SCAN_energy_eV": 0.21, "is": "Br 0.8 Å from a site of N, with a displaced N atom 1.8 Å from it. Nearest to the guest are 1 N at 1.81 Å."}, "F": {"r2SCAN_energy_eV": 0.67, "is": "Br between the sites. Nearest to the guest are 1 N at 1.85 Å and 1 Ga at 2.24 Å."}}, "hops": [{"hop": 1, "between": ["E", "F"], "largest_moves": "N by 1.2 Å and Br by 0.9 Å", "r2SCAN_energies_along_it_eV": [0.21, 0.47, 0.66, 0.78, 0.69]}, {"hop": 2, "between": ["F", "F"], "largest_moves": "Ga by 1.4 Å and Br by 1.0 Å", "r2SCAN_energies_along_it_eV": [0.68, 1.01, 1.12, 1.0, 0.67], "is_the_highest": true}, {"hop": 3, "between": ["E", "E"], "largest_moves": "Br by 0.9 Å and N by 0.9 Å", "r2SCAN_energies_along_it_eV": [0.21, 0.33, 0.59, 0.33, 0.2]}], "a_sequence_of_hops_that_repeats": [1, 2, 1, 3], "at_the_highest_saddle": "Nearest to the guest are 2 N at 2.03 to 2.04 Å and 1 Ga at 2.21 Å.", "r2SCAN_top_of_the_lowest_path_found_that_passes_through_A_as_relaxed_eV": 1.5}, "r2SCAN_as_relaxed_by_sites_in_the_supercell_eV": {"96": 1.17, "300": 1.12, "96, for the larger cell's form and saddle": 1.18}, "structures": {"about": "The cells are the host's r²SCAN ones. The atoms are those within 4.5 Å of the guest, in Å from it, as r²SCAN relaxed them. The saddle needn't lie beside the lowest form.", "space_group": "P6_3mc (186)", "conventional_cell_ang": [[3.183, 0.0, 0.0], [-1.591, 2.757, 0.0], [0.0, 0.0, 5.183]], "supercell_ang": [[0.0, 0.0, 15.55], [15.915, 0.0, 0.0], [-7.957, 13.783, 0.0]], "lowest_form": ["Br 0.00 0.00 0.00", "Ga -1.96 1.20 0.81", "Ga 1.94 1.23 0.82", "Ga -0.35 -2.19 1.02", "Ga -0.04 0.08 -2.47", "N 1.91 -2.22 -0.32", "N -0.07 -1.79 -2.68", "N 1.59 1.04 -2.63", "N -1.67 1.04 -2.61", "N 1.57 1.03 2.68", "N -1.81 -2.74 0.01", "N -3.28 0.09 0.04", "N 1.27 -2.94 0.74", "N 1.57 2.90 0.03", "Ga -0.06 0.12 3.30", "N 3.31 0.24 0.01", "N -0.17 -1.73 2.83", "N -1.68 1.04 2.68", "N -1.66 2.89 0.03", "Ga -1.65 -2.67 -1.95", "Ga 1.62 -2.62 -2.08", "Ga 3.18 0.11 -1.95", "Ga 3.34 -1.60 0.64", "Ga -3.24 0.10 -1.94", "Ga 1.56 2.86 -1.94", "Ga -3.32 -1.75 0.70", "Ga -1.64 2.87 -1.93", "Ga -0.05 3.79 0.69", "Ga 1.56 -2.70 3.08", "N 3.19 -1.70 2.59", "N -3.23 -1.74 -2.56"], "highest_saddle": ["Br 0.00 0.00 0.00", "N -1.09 -1.70 -0.16", "N 0.95 1.80 -0.16", "Ga 1.64 -0.90 1.18", "Ga -2.47 -0.53 0.64", "Ga -0.75 2.42 0.63", "Ga -0.74 -1.51 -2.10", "Ga 0.95 1.42 -2.09", "N -2.34 1.37 -0.01", "N 0.92 -0.51 -2.62", "N 1.04 -0.58 2.86", "N 2.77 -1.58 -0.04", "Ga -2.28 1.33 -1.98", "N -2.25 -0.53 2.57", "N -0.66 2.24 2.57", "Ga -0.70 -3.37 0.64", "Ga 2.51 -1.43 -2.00", "Ga 2.58 2.32 0.64", "N -2.29 -0.50 -2.64", "N -0.70 2.26 -2.64", "Ga -0.69 -1.47 3.25", "Ga 0.94 1.36 3.25", "Ga -2.26 1.32 3.21", "N -0.65 -3.29 2.58", "N -3.98 -1.46 -0.03", "N 2.54 2.23 2.59", "N -0.71 4.20 -0.03", "N 0.94 -4.20 -0.01", "N -0.66 -3.34 -2.66", "N 4.12 1.31 -0.01", "N 2.57 2.27 -2.65", "Ga 2.60 -3.42 0.63", "Ga 4.28 -0.51 0.63"]}, "notes_on_the_results": {"doubts": ["In r²SCAN a form with the displaced host atom further from the guest, or the host further rearranged, lies up to 0.2 eV below the lowest compact form. It isn't the zero here, so the barrier may be too low by that much, or the defect may break up before it travels."]}, "warnings_in_any_run_including_those_set_aside": {"cutoff_below_recommended": "The cutoff of 420 eV is below the recommended 500 eV.", "neb_end_point": "The last end point has a residual force of 0.0712 eV/Å, so the barrier from this end point is underestimated.", "lost_moment": "An atom or the cell lost its initial magnetic moment."}, "run_times": ["a first look at one charge, with several r²SCAN relaxations side by side, in our DFT code (97 atoms): 219 s on 16 vCPUs (AMD EPYC).", "a stretch of the search, which is many r²SCAN relaxations and elastic bands, in our DFT code, 5 runs (97 to 301 atoms): 1,725 to 7,489 s each on 16 vCPUs (AMD EPYC).", "r²SCAN single point, in our DFT code, 2 runs (97 atoms): 18 to 27 s each on 16 vCPUs (AMD EPYC).", "r²SCAN single point, at the higher cutoff and on the finer mesh, in our DFT code, 6 runs (301 atoms): 279 to 508 s each on 16 vCPUs (AMD EPYC).", "relaxations in r²SCAN and then in HSE06, in our DFT code, 3 runs (97 atoms): 98 to 152 s each on 16 vCPUs (AMD EPYC).", "elastic bands in r²SCAN and then in HSE06, with their ends' relaxations, in our DFT code, 3 runs (97 atoms): 329 to 482 s each on 16 vCPUs (AMD EPYC).", "HSE06 single point, in our DFT code (97 atoms): 75 s on 16 vCPUs (AMD EPYC).", "r²SCAN single points that test a closed shell against spin-polarised states, in our DFT code (301 atoms): 722 s on 16 vCPUs (AMD EPYC).", "r²SCAN and HSE06 single points that test a closed shell against spin-polarised states, in our DFT code, 2 runs (97 atoms): 237 to 246 s each on 16 vCPUs (AMD EPYC)."]}